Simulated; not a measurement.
{"formula": "Cu4SnS4", "space_group": "P2_1/c", "property": "electric field gradients and quadrupole couplings", "method": {"name": "r²SCAN", "program": "dft", "known_error": "In our tests on 74 crystals, 83 quadrupole couplings of various elements lay typically 10% from the measured ones, and within 25% four times in five, though small ones can be far off."}, "notes": ["The gradients are for atoms at rest. Vzz is the tensor's principal value of largest size. A coupling is the size of eQVzz/h, for the isotope's tabulated quadrupole moment Q (Stone, IAEA, INDC(NDS)-0833, 2021). A site's number counts its element's sites in the structure's order.", "Spin–orbit coupling is left out, which can move the gradients at and beside Sn. In our tests it moved some heavy elements' by next to nothing, and Bi's in Bi₂Se₃ by over half.", "The remaining notes are on the crystal's structure and ground state.", "r²SCAN puts Cu's and Ag's filled d levels too high, so such a compound's gap is typically 0.6 to 1.1 eV too narrow, and can close."], "caution": "Some of these results are doubtful; see the notes after them.", "structure": {"cell": {"a": 9.999, "b": 13.397, "c": 10.16, "beta": 100.74}, "sites": [["Cu", "4e", 0.065, 0.1585, 0.0686], ["Cu", "4e", 0.1705, 0.1439, 0.4241], ["Cu", "4e", 0.1847, 0.6577, 0.1826], ["Cu", "4e", 0.2291, 0.5888, 0.4912], ["Cu", "4e", 0.297, 0.1609, 0.8177], ["Cu", "4e", 0.336, 0.6824, 0.7195], ["Cu", "4e", 0.3846, 0.0533, 0.5368], ["Cu", "4e", 0.4192, 0.6826, 0.9832], ["Sn", "4e", 0.0538, 0.5853, 0.8129], ["Sn", "4e", 0.436, 0.0857, 0.1784], ["S", "4e", -0.006, 0.5899, 0.2438], ["S", "4e", 0.1115, 0.6776, 0.619], ["S", "4e", 0.1347, 0.1807, 0.6284], ["S", "4e", 0.2481, 0.5816, 1.0051], ["S", "4e", 0.2404, 0.0792, 0.9944], ["S", "4e", 0.3609, 0.6744, 0.3683], ["S", "4e", 0.38, 0.1773, 0.3746], ["S", "4e", 0.4849, 0.0832, 0.7497]], "relaxed_in": "r²SCAN", "starting_structure": "a measured one from the Crystallography Open Database"}, "values": {"sites": {"Cu1": {"Vzz_1e21_V_per_m2": -2.02, "asymmetry": 0.69, "Vzz_axis": "at 35° to its shortest bond (to S)", "isotope": "63Cu", "quadrupole_coupling_size_MHz": 10.8, "highest_NQR_line_MHz": 5.79}, "Cu2": {"Vzz_1e21_V_per_m2": 8.0, "asymmetry": 0.39, "Vzz_axis": "at 88° to its shortest bond (to S)", "isotope": "63Cu", "quadrupole_coupling_size_MHz": 42.6, "highest_NQR_line_MHz": 21.8}, "Cu3": {"Vzz_1e21_V_per_m2": 1.76, "asymmetry": 0.81, "Vzz_axis": "at 87° to its shortest bond (to S)", "isotope": "63Cu", "quadrupole_coupling_size_MHz": 9.34, "highest_NQR_line_MHz": 5.15}, "Cu4": {"Vzz_1e21_V_per_m2": 7.46, "asymmetry": 0.1, "Vzz_axis": "at 87° to its shortest bond (to S)", "isotope": "63Cu", "quadrupole_coupling_size_MHz": 39.7, "highest_NQR_line_MHz": 19.9}, "Cu5": {"Vzz_1e21_V_per_m2": -2.65, "asymmetry": 0.37, "Vzz_axis": "at 50° to its shortest bond (to S)", "isotope": "63Cu", "quadrupole_coupling_size_MHz": 14.1, "highest_NQR_line_MHz": 7.19}, "Cu6": {"Vzz_1e21_V_per_m2": 7.5, "asymmetry": 0.65, "Vzz_axis": "at 88° to its shortest bond (to S)", "isotope": "63Cu", "quadrupole_coupling_size_MHz": 39.9, "highest_NQR_line_MHz": 21.3}, "Cu7": {"Vzz_1e21_V_per_m2": 7.08, "asymmetry": 0.48, "Vzz_axis": "at 83° to its shortest bond (to S)", "isotope": "63Cu", "quadrupole_coupling_size_MHz": 37.7, "highest_NQR_line_MHz": 19.5}, "Cu8": {"Vzz_1e21_V_per_m2": 6.59, "asymmetry": 0.22, "Vzz_axis": "at 82° to its shortest bond (to S)", "isotope": "63Cu", "quadrupole_coupling_size_MHz": 35.1, "highest_NQR_line_MHz": 17.7}, "Sn1": {"Vzz_1e21_V_per_m2": -4.53, "asymmetry": 0.14}, "Sn2": {"Vzz_1e21_V_per_m2": -3.65, "asymmetry": 0.63}, "S1": {"Vzz_1e21_V_per_m2": 11.9, "asymmetry": 0.16, "isotope": "33S", "quadrupole_coupling_size_MHz": 19.9, "highest_NQR_line_MHz": 10.0}, "S2": {"Vzz_1e21_V_per_m2": 8.45, "asymmetry": 0.67, "isotope": "33S", "quadrupole_coupling_size_MHz": 14.2, "highest_NQR_line_MHz": 7.61}, "S3": {"Vzz_1e21_V_per_m2": 11.3, "asymmetry": 0.28, "isotope": "33S", "quadrupole_coupling_size_MHz": 18.9, "highest_NQR_line_MHz": 9.57}, "S4": {"Vzz_1e21_V_per_m2": 10.8, "asymmetry": 0.22, "isotope": "33S", "quadrupole_coupling_size_MHz": 18.1, "highest_NQR_line_MHz": 9.14}, "S5": {"Vzz_1e21_V_per_m2": 11.9, "asymmetry": 0.2, "isotope": "33S", "quadrupole_coupling_size_MHz": 20.0, "highest_NQR_line_MHz": 10.1}, "S6": {"Vzz_1e21_V_per_m2": 9.28, "asymmetry": 0.26, "isotope": "33S", "quadrupole_coupling_size_MHz": 15.6, "highest_NQR_line_MHz": 7.88}, "S7": {"Vzz_1e21_V_per_m2": 8.96, "asymmetry": 0.34, "isotope": "33S", "quadrupole_coupling_size_MHz": 15.0, "highest_NQR_line_MHz": 7.66}, "S8": {"Vzz_1e21_V_per_m2": 10.4, "asymmetry": 0.22, "isotope": "33S", "quadrupole_coupling_size_MHz": 17.4, "highest_NQR_line_MHz": 8.76}}}, "ground_state": {"method": "r²SCAN", "program": "dft", "energy_above_hull_meV_per_atom": 51, "magnetic_order": "none"}, "notes_on_the_results": {"notes": ["By Löwdin's projections, Cu2's d orbitals hold 9.80 electrons, and dxy + dx²−y² − (dxz + dyz)/2 − dz² is −0.05, with z along the axis of Vzz; Cu4's d orbitals hold 9.80 electrons, and dxy + dx²−y² − (dxz + dyz)/2 − dz² is −0.04, with z along the axis of Vzz; Cu6's d orbitals hold 9.81 electrons, and dxy + dx²−y² − (dxz + dyz)/2 − dz² is −0.05, with z along the axis of Vzz. These counts move charge from anions to cations, so they compare only between sites with like neighbours, and to about 0.03 electron. A positive imbalance makes Vzz more positive, but uneven p orbitals, which aren't counted, often outweigh it.", "Where the asymmetry is near 1, Vzz's sign and axis say little.", "The remaining notes are on the crystal's structure and ground state.", "The ground state's band edges weren't searched for again with spin–orbit coupling, so its gap with that may be too wide."]}, "run_times": {"this_property": ["r²SCAN single point with electric field gradients, 2 runs (72 atoms): 3.2 min (40 k-points) and 5.0 min (90 k-points) on 16 vCPUs (Intel Xeon).", "r²SCAN single point (72 atoms, 72 k-points): 9.6 min on 16 vCPUs (Intel Xeon).", "Together these used 4.8 vCPU-hours."]}}